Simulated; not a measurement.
{"formula": "BiInS2", "space_group": "C2/c", "property": "plasma frequency and Fermi velocity", "method": {"name": "r²SCAN+rVV10", "program": "The DFT code and BoltzTraP2 26.3.1", "known_error": "In our tests on 28 metals, its plasma frequencies missed the measured ones by 13% in the median and were mostly too high, most of all in the magnets Fe and FeSn, at 1.7 and 2.6 times the measured."}, "notes": ["BoltzTraP2 interpolated the bands from 6214 irreducible k-points. The sums over the Fermi surface are at 300 K, without spin–orbit coupling. The plasma frequency is Drude's, unscreened. All electrons are taken to have one mean free path λ, which isn't calculated. Correlations that make electrons heavier are left out."], "caution": "Some of these results are doubtful; see the notes after them.", "structure": {"cell": {"a": 17.09, "b": 3.641, "c": 6.649, "beta": 105.08}, "sites": [["Bi", "4a", 0, 0, 0], ["In", "4c", 0.25, 0.25, 0], ["S", "8f", 0.1614, 0.2331, 0.6107]], "relaxed_in": "r²SCAN+rVV10", "starting_structure": "a calculated one from the Alexandria database"}, "values": {"plasma_frequency_eV": 4.58, "rms_fermi_velocity_1e5_m_per_s": 12.0, "resistivity_times_mean_free_path_1e-16_ohm_m2": 29.0, "lowest_plasma_frequency_eV": 0.6, "highest_plasma_frequency_eV": 5.87, "resistivity_times_mean_free_path_along_best_axis_1e-16_ohm_m2": 18.5, "resistivity_times_mean_free_path_along_worst_axis_1e-16_ohm_m2": null}, "ground_state": {"method": "r²SCAN+rVV10", "program": "dft", "energy_above_hull_meV_per_atom": 43, "magnetic_order": "none"}, "notes_on_the_results": {"notes": ["The plasma frequency is 5.87 eV along c, 5.31 along b and 0.60 normal to the bc plane, with a root mean square of 4.58. On their own k-mesh, these sums have 0.14 states per eV and atom at the Fermi level.", "The resistivity times λ is 18.5 × 10⁻¹⁶ Ω m² along b, 20.5 along c and 1500 normal to the bc plane, with a harmonic mean of 29.0. A product of over 999 isn't given as a value, since it is only rough, and the k-mesh's noise can make it far too low.", "The remaining notes are on the crystal's structure and ground state.", "Another structure of this formula, one from Alexandria in space group P2_1/m, lies 13 meV per atom below the crystal."]}, "run_times": {"this_property": ["r²SCAN+rVV10 single point with band energies, 11 runs (8 atoms, 240 k-points): from 10 s (bands at 112 k-points) to 43 s (bands at 2,071 k-points) on 16 vCPUs (AMD EPYC), summing to 4.2 min.", "BoltzTraP2, band interpolation and Boltzmann transport, 4 runs (8 atoms): from 5 s (3 bands, 112 irreducible k-points) to 26 s (4 bands, 2,240 irreducible k-points) on 4 vCPUs (AMD EPYC), summing to 46 s.", "BoltzTraP2, band interpolation and Boltzmann transport (8 atoms, 4 bands, 6,214 irreducible k-points): 99 s on 32 vCPUs (Intel Xeon).", "Together these used 2.0 vCPU-hours."]}}